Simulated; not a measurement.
{"formula": "SrPd3As", "space_group": "P4/nmm", "property": "relaxed structure and formation energy", "method": {"name": "r²SCAN", "program": "dft", "known_error": "On compounds other than oxides and halides in our tests, it missed measured formation enthalpies by 0.06 eV per atom and volumes by 1.6% on average. Its competing phases and elements may have used any of our builds. Put on one zero, their energies agreed within 0.13 meV per atom in nine of ten, but about one magnetic run in fifty ended in another state."}, "notes": ["A learned potential took the relaxation's first steps, and DFT finished it. No distortion of lower symmetry was looked for, except any that an order of spins or orbitals brings, so the crystal may be unstable against one.", "The hull is built from a list of measured and predicted phases of these elements, in the same method. Most of those were relaxed by a learned potential and then loosely by DFT, which in a few left the potential's cell as it was.", "In our tests the cohesive energies of 22 transition metals missed by 0.4 eV per atom on average, and a compound carries its elements' errors in proportion.", "The states at the Fermi level are averaged over about 0.1 eV.", "A label such as Pd1 counts that element's sites, in the structure's order.", "The formation energy is relative to fcc Sr (ferromagnetic in r²SCAN, unlike the real metal; the moments lower that metal by about 8 meV per Sr atom), fcc Pd (ferromagnetic in r²SCAN, unlike the real metal; the moments lower that metal by about 10 meV per Pd atom) and black As (not its usual form)."], "structure": {"origin_choice": 2, "cell": {"a": 5.976, "c": 5.481}, "sites": [["Sr", "2a", 0.75, 0.25, 0], ["Pd", "2c", 0.25, 0.25, 0.1702], ["Pd", "4e", 0, 0, 0.5], ["As", "2c", 0.25, 0.25, 0.7333]], "relaxed_in": "r²SCAN", "before_relaxation": {"source": "a calculated one, made by putting other elements into a structure from the Materials Project or the Crystallography Open Database and relaxing it with the learned potential PET-OMat", "space_group": "P4/nmm", "origin_choice": 2, "cell": {"a": 6.014, "c": 5.538}, "sites": [["Sr", "2a", 0.75, 0.25, 0], ["Pd", "2c", 0.25, 0.25, 0.1713], ["Pd", "4e", 0, 0, 0.5], ["As", "2c", 0.25, 0.25, 0.7363]]}}, "values": {"formation_energy_eV_per_atom": -0.758, "energy_above_hull_meV_per_atom": 0, "cohesive_energy_eV_per_atom": 4.15, "band_gap_eV": 0.0, "states_at_fermi_level_per_eV_per_atom": 0.49, "unenhanced_sommerfeld_coefficient_mJ_per_K2_per_mol_of_atoms": 1.15, "density_g_per_cm3": 8.17, "volume_Å3_per_atom": 19.58, "magnetic_order": "none", "dimensions_of_bonding": 3, "is_polar": false, "nearest_neighbours_Å": {"Pd–As": 2.39, "Sr–Pd": 3.13}, "neighbours": {"Sr": "12 Pd (4 at 3.13 and 8 at 3.46 Å) and 4 As at 3.33 Å", "Pd1": "1 As at 2.39 Å, 4 Pd at 2.78 Å and 4 Sr at 3.13 Å [1 more As at 3.09 Å]", "Pd2": "2 As at 2.47 Å (180° apart), 6 Pd (2 at 2.78 and 4 at 2.99 Å) and 4 Sr at 3.46 Å", "As": "5 Pd (1 at 2.39 and 4 at 2.47 Å) and 4 Sr at 3.33 Å"}, "lowest_mixture_of_other_formulas": [{"formula": "Sr2Pd6As3", "space_group": "P-62m", "share_of_atoms": 0.733, "formation_energy_eV_per_atom": -0.762, "structure_is_from": "Alexandria"}, {"formula": "SrPd3", "space_group": "R-3m", "share_of_atoms": 0.267, "formation_energy_eV_per_atom": -0.54, "structure_is_from": "Alexandria"}], "energy_above_that_mixture_meV_per_atom": -55}, "notes_on_the_results": {"notes": ["Through its 4 As, Sr shares edges with 4 Sr, and corners with 4 Sr (Sr–As–Sr 128°). That count leaves out Pd.", "Another structure of this formula, one built by analogy with a form of SrPd₃P, in space group I4_1md, lies 3 meV per atom below the crystal, which counts as a tie, and its volume is about 2% larger.", "No lower state came from starting with parallel spins."]}, "run_times": {"relaxation_and_ground_state": ["r²SCAN single point, 5 runs (10 atoms): from 9 s (180 k-points, light settings) to 18 s (432 k-points) on 4 vCPUs (AMD EPYC), summing to 69 s.", "r²SCAN relaxation (10 atoms, 180 k-points, 5 steps): 20 s on 4 vCPUs (AMD EPYC).", "r²SCAN single point with band energies (10 atoms, 250 k-points, bands at 115 k-points): 11 s on 16 vCPUs (AMD EPYC).", "Together these used 8.9 vCPU-minutes."]}}